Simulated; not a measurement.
{"formula": "CuPSe4", "space_group": "C2/c", "property": "electric field gradients and quadrupole couplings", "method": {"name": "r²SCAN+rVV10", "program": "dft", "known_error": "In our tests on 74 crystals, 83 quadrupole couplings of various elements lay typically 10% from the measured ones, and within 25% four times in five, though small ones can be far off."}, "notes": ["The gradients are for atoms at rest. Vzz is the tensor's principal value of largest size. A coupling is the size of eQVzz/h, for the isotope's tabulated quadrupole moment Q (Stone, IAEA, INDC(NDS)-0833, 2021). A site's number counts its element's sites in the structure's order.", "The remaining notes are on the crystal's structure and ground state.", "r²SCAN+rVV10 puts Cu's and Ag's filled d levels too high, so such a compound's gap is typically 0.6 to 1.1 eV too narrow, and can close."], "values": {"sites": {"Cu": {"Vzz_1e21_V_per_m2": -5.78, "asymmetry": 0.21, "Vzz_axis": "at 90° to its shortest bond (to Se)", "isotope": "63Cu", "quadrupole_coupling_size_MHz": 30.8, "highest_NQR_line_MHz": 15.5}, "P": {"Vzz_1e21_V_per_m2": -0.21, "asymmetry": 0.38}, "Se1": {"Vzz_1e21_V_per_m2": -41.2, "asymmetry": 0.67}, "Se2": {"Vzz_1e21_V_per_m2": -41.3, "asymmetry": 0.7}}}, "structure": {"cell": {"a": 12.777, "b": 9, "c": 5.842, "beta": 105.59}, "sites": [["Cu", "4c", 0.25, 0.25, 0], ["P", "4e", 0, 0.7482, 0.25], ["Se", "8f", 0.0992, 0.3743, 0.0601], ["Se", "8f", 0.1354, 0.1288, 0.6717]], "relaxed_in": "r²SCAN+rVV10", "starting_structure": "a calculated one from the Alexandria database"}, "ground_state": {"method": "r²SCAN+rVV10", "program": "dft", "energy_above_hull_meV_per_atom": 45, "magnetic_order": "none"}, "notes_on_the_results": {"notes": ["By Löwdin's projections, Cu's d orbitals hold 9.57 electrons, and dxy + dx²−y² − (dxz + dyz)/2 − dz² is −0.37, with z along the axis of Vzz. These counts move charge from anions to cations, so they compare only between sites with like neighbours, and to about 0.03 electron. A positive imbalance makes Vzz more positive, but uneven p orbitals, which aren't counted, often outweigh it.", "The remaining notes are on the crystal's structure and ground state.", "The crystal's relaxation began in space group P-1 with 12 atoms in the primitive cell, and ended within 0.03 Å of the higher symmetry of space group C2/c."]}, "run_times": {"this_property": ["r²SCAN+rVV10 single point with electric field gradients (12 atoms, 140 k-points): 18 s on 16 vCPUs (AMD EPYC).", "r²SCAN+rVV10 single point (12 atoms, 140 k-points): 27 s on 16 vCPUs (AMD EPYC).", "Together these used 12 vCPU-minutes."]}}